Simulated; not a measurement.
{"material": "amorphous SiO₂/largely crystalline HfO₂ with an oxide layer of 50% Al and 50% La", "family": "dipole layers between amorphous silica and largely crystalline hafnia", "design": {"dopant": "Al", "codopant": "La", "share": 50}, "added_cations_1e14_per_cm2": {"Al": 3.63, "La": 3.63}, "method": "Learned potentials made this structure. NEP89 quenched the two films, and PET-MAD relaxed them, and then, with every mass set to 25 u, melted the middle of the stack at 5000 K, held it at 3200 K for 4.5 ps, cooled it to 1400 K in 9 ps and then to 100 K, and relaxed it. r²SCAN at 500 eV (PAW, Γ point, dipole correction) then relaxed it for up to 12 steps, towards 0.12 eV/Å. Atoms tagged 0 stayed where the potentials put them, and those tagged 2 moved as one body. The undoped stacks' and crystalline oxides' values were calculated beforehand in the DFT code, with the same PAW files. A threshold shift is the vacuum step of a blank, which is the same stack with a layer of HfO₂, less this stack's.", "check_against_measurements": "This method missed its check: for six elements, differences between mean shifts were 0.32 V off, where 0.25 was allowed and predicting no change gives 0.44. That supports a large change's direction, and not its size. The other quantities are unchecked. Measured with Al alone, in other stacks: +40 mV for each 10¹⁴/cm² (Suarez-Segovia et al., IEEE Electron Device Letters), and +0.12 V for 0.56 nm of its oxide (Zheng et al., IEEE Transactions on Electron Devices, 2022).", "limits": "There is no silicon channel, gate metal or fixed charge, and the layer was put at the interface by hand. The potentials have no explicit long-range electrostatics. PET-MAD's energies favour large dipoles more than r²SCAN's do, so it probably exaggerates differences between layers. The slab's free faces can set its gap. The melt's height is fixed by an assumed volume for each oxide, which the added thickness mostly repeats.", "note": "This is one small glass. Its step scatters from glass to glass by 0.6 to 1.2 V, depending on the layer, so only the mean of many is a prediction. A state's shares are as the DFT code divides it among the atoms, and another division would give other shares.", "zero_of_the_shifts": "The blank only adds HfO₂ to HfO₂, which should shift nothing, yet its vacuum step lies 0.26 ± 0.05 V from that of the stack with no layer, for an unknown cause. So the zero of these shifts is unsure by about that much, and those from the blank were mostly more negative than the measured ones.", "threshold_shift_of_all_cells_V": {"mean": -0.405, "standard_error": 0.08, "cells": 128, "mean_from_the_stack_with_no_layer": -0.14}, "r2SCAN": {"vacuum_step_hafnia_less_silica_eV": -0.673, "slab_gap_eV": 3.804, "highest_filled_state_shares": {"O": 0.94, "Si": 0.03, "Hf": 0.01, "La": 0.01, "Al": 0.0}, "lowest_empty_state_shares": {"O": 0.4, "Si": 0.0, "Hf": 0.6, "La": 0.0, "Al": 0.0}, "threshold_shift_V": -0.498, "largest_force_left_eV_per_angstrom": 0.058, "dopants": {"Al": {"effective_coordination_number": 4.01, "oxygen_bond_angstrom": 1.783, "share_of_its_oxygens_on_Si": 0.67, "share_of_its_oxygens_on_Hf": 0.33}, "La": {"effective_coordination_number": 4.72, "oxygen_bond_angstrom": 2.395, "share_of_its_oxygens_on_Si": 0.44, "share_of_its_oxygens_on_Hf": 0.61}}, "Si_O_Si_bridges": 39, "oxygens_on_one_Si": 17, "O_O_bonds": 0}, "structure_from_the_learned_potentials": {"cell_angstrom": [10.5, 10.5, 29.0], "elements": "O O O O O Si Si O O O O O O O Si O O Si O O O Si Si Si Si O O Si O O O Si O Si O O O O O O O Si O O O Si O Si O O Si Si O O Si O Si O O Si Si O O O Si O Si O O Si O Si Hf Hf Hf Hf Hf O O O O Hf O O Hf O Hf Hf Hf O O O O Hf O Hf O O O O O O O O O O O O O O O Hf Hf O Hf O Hf O O O Hf O Hf O O O O Hf O Hf O Hf Hf Hf O O O O O O O O O Hf O La O O La O O O O O O La La Al O Al Al O O Al", "tags": "11101111001111100001111010001011000001101101100001000001001011000110000121212121212221212211122211122221221121121221221211112211111121221221221111111111111111111111", "positions_angstrom": [[0.94, 1.619, 16.076], [2.373, 7.612, 10.528], [2.225, 4.776, 10.028], [6.349, 4.383, 5.752], [7.116, 8.893, 9.347], [5.138, 9.136, 12.555], [9.418, 6.909, 14.317], [5.07, 7.779, 11.576], [3.03, 7.819, 6.104], [0.044, 4.913, 8.482], [10.212, 0.302, 9.948], [7.471, 3.954, 12.222], [10.228, 8.015, 13.451], [5.22, 5.312, 11.214], [3.224, 9.742, 14.677], [4.617, 9.996, 6.272], [5.6, 1.878, 5.758], [1.66, 4.864, 8.539], [2.139, 3.711, 7.506], [0.035, 6.106, 15.183], [7.577, 7.159, 11.277], [7.891, 2.956, 11.046], [2.396, 8.252, 9.134], [7.954, 4.515, 6.016], [6.061, 6.634, 10.887], [3.749, 8.804, 8.453], [10.024, 2.492, 7.438], [2.183, 3.877, 5.885], [6.458, 2.441, 10.3], [4.959, 3.397, 7.831], [3.592, 9.206, 13.156], [7.317, 4.798, 13.688], [3.728, 3.622, 5.456], [8.817, 10.15, 6.152], [9.662, 0.844, 5.42], [1.021, 2.878, 5.29], [1.15, 9.013, 8.451], [6.473, 1.051, 14.606], [6.166, 6.534, 9.248], [2.187, 6.271, 7.943], [5.964, 5.621, 13.937], [5.041, 1.793, 14.426], [5.723, 0.973, 8.231], [9.586, 8.277, 9.775], [8.415, 9.716, 11.572], [6.803, 7.678, 8.303], [1.872, 5.429, 5.477], [10.202, 9.527, 8.935], [5.679, 7.827, 7.134], [1.548, 9.747, 14.965], [5.149, 3.364, 6.204], [10.038, 2.383, 5.81], [9.385, 9.998, 7.653], [8.171, 4.303, 7.632], [5.798, 0.552, 6.649], [4.074, 2.051, 10.044], [9.48, 3.697, 8.38], [8.848, 3.365, 5.27], [8.629, 5.755, 13.517], [4.233, 8.568, 6.939], [8.168, 8.493, 10.565], [8.918, 3.389, 9.862], [7.244, 10.468, 6.269], [8.555, 5.945, 5.5], [9.135, 7.288, 6.219], [4.784, 2.366, 12.926], [5.262, 2.312, 9.017], [8.223, 7.359, 7.578], [0.26, 7.228, 6.396], [1.817, 6.752, 6.432], [8.934, 8.699, 5.417], [9.565, 0.389, 11.461], [0.995, 1.308, 23.294], [4.886, 4.91, 19.548], [3.589, 3.058, 22.209], [9.939, 8.276, 19.409], [8.837, 6.558, 22.186], [4.475, 4.728, 17.591], [2.473, 4.807, 21.913], [6.298, 6.445, 19.794], [7.718, 4.809, 21.901], [6.292, 3.519, 16.921], [4.96, 3.062, 23.682], [7.402, 10.053, 23.719], [6.254, 1.307, 23.305], [8.972, 10.052, 20.07], [3.59, 6.56, 22.206], [1.066, 10.431, 17.153], [8.835, 10.058, 22.185], [2.146, 3.056, 23.73], [4.946, 2.046, 17.726], [1.084, 6.971, 19.568], [2.849, 5.9, 15.584], [6.254, 4.808, 23.302], [10.204, 3.058, 23.661], [0.999, 4.806, 23.296], [2.422, 1.096, 18.411], [9.569, 6.932, 17.685], [7.737, 1.996, 17.188], [4.999, 1.314, 21.724], [5.0, 8.308, 21.722], [7.403, 6.558, 23.717], [2.145, 6.559, 23.723], [3.786, 9.871, 20.102], [7.719, 8.308, 21.898], [10.246, 1.312, 21.704], [6.284, 0.071, 19.291], [6.61, 4.002, 18.971], [10.247, 8.312, 21.706], [7.585, 3.732, 14.934], [4.568, 8.108, 18.294], [6.256, 8.306, 23.301], [7.888, 5.703, 18.663], [7.402, 3.059, 23.719], [0.998, 8.309, 23.293], [3.607, 6.517, 20.117], [3.588, 10.061, 22.205], [4.958, 10.061, 23.677], [5.386, 10.418, 11.627], [2.144, 10.059, 23.726], [2.706, 8.218, 19.252], [1.138, 3.16, 20.025], [4.5, 1.227, 19.403], [9.061, 10.444, 14.614], [10.205, 6.559, 23.66], [4.959, 6.56, 23.682], [7.685, 8.28, 18.599], [5.885, 8.461, 19.634], [8.352, 7.737, 15.247], [1.295, 6.476, 16.61], [10.096, 1.23, 18.306], [0.392, 4.952, 19.578], [8.836, 3.059, 22.186], [0.78, 1.266, 19.826], [2.471, 1.311, 21.911], [10.247, 4.807, 21.708], [6.961, 5.53, 16.894], [2.474, 8.312, 21.913], [4.997, 4.813, 21.723], [9.745, 9.457, 17.454], [10.203, 10.064, 23.659], [7.718, 1.308, 21.908], [9.249, 4.258, 18.871], [8.056, 0.246, 18.226], [7.354, 9.7, 16.572], [3.19, 5.813, 11.763], [3.744, 0.814, 14.817], [8.693, 1.735, 11.75], [9.211, 2.159, 15.391], [1.841, 8.351, 17.383], [3.971, 8.794, 15.691], [3.971, 3.077, 20.094], [4.88, 3.088, 15.415], [1.382, 4.854, 17.762], [9.111, 6.544, 20.177], [2.851, 3.12, 16.817], [5.02, 6.765, 15.825], [0.036, 9.67, 13.891], [1.108, 9.656, 19.485], [7.285, 9.957, 14.785], [5.022, 1.573, 11.442], [0.236, 0.232, 12.524], [6.228, 8.968, 13.737], [8.49, 8.231, 16.902]]}, "structure_after_r2SCAN": {"cell_angstrom": [10.5, 10.5, 29.0], "elements": "O O O O O Si Si O O O O O O O Si O O Si O O O Si Si Si Si O O Si O O O Si O Si O O O O O O O Si O O O Si O Si O O Si Si O O Si O Si O O Si Si O O O Si O Si O O Si O Si Hf Hf Hf Hf Hf O O O O Hf O O Hf O Hf Hf Hf O O O O Hf O Hf O O O O O O O O O O O O O O O Hf Hf O Hf O Hf O O O Hf O Hf O O O O Hf O Hf O Hf Hf Hf O O O O O O O O O Hf O La O O La O O O O O O La La Al O Al Al O O Al", "tags": "11101111001111100001111010001011000001101101100001000001001011000110000121212121212221212211122211122221221121121221221211112211111121221221221111111111111111111111", "positions_angstrom": [[0.945, 1.331, 15.942], [2.366, 7.584, 10.518], [2.232, 4.733, 10.012], [6.349, 4.383, 5.752], [7.112, 8.863, 9.367], [5.136, 8.994, 12.43], [9.41, 6.72, 14.154], [5.068, 7.625, 11.483], [3.03, 7.819, 6.104], [0.044, 4.913, 8.482], [10.201, 0.288, 9.948], [7.399, 3.814, 12.157], [10.169, 7.847, 13.27], [5.261, 5.174, 11.106], [3.223, 9.536, 14.557], [4.617, 9.996, 6.272], [5.6, 1.878, 5.758], [1.66, 4.864, 8.539], [2.139, 3.711, 7.506], [0.062, 5.935, 14.986], [7.594, 7.056, 11.217], [7.875, 2.852, 10.995], [2.395, 8.253, 9.142], [7.954, 4.515, 6.016], [6.088, 6.505, 10.81], [3.749, 8.804, 8.453], [10.024, 2.492, 7.438], [2.183, 3.877, 5.885], [6.453, 2.35, 10.246], [4.959, 3.397, 7.831], [3.591, 9.074, 13.018], [7.296, 4.615, 13.622], [3.728, 3.622, 5.456], [8.817, 10.15, 6.152], [9.662, 0.844, 5.42], [1.021, 2.878, 5.29], [1.15, 9.013, 8.451], [6.437, 0.823, 14.548], [6.195, 6.472, 9.177], [2.187, 6.271, 7.943], [5.945, 5.435, 13.866], [5.017, 1.564, 14.344], [5.723, 0.973, 8.231], [9.595, 8.254, 9.749], [8.428, 9.63, 11.575], [6.803, 7.678, 8.303], [1.872, 5.429, 5.477], [10.202, 9.527, 8.935], [5.679, 7.827, 7.134], [1.548, 9.486, 14.828], [5.149, 3.364, 6.204], [10.038, 2.383, 5.81], [9.385, 9.998, 7.653], [8.171, 4.303, 7.632], [5.798, 0.552, 6.649], [4.05, 1.982, 10.004], [9.48, 3.697, 8.38], [8.848, 3.365, 5.27], [8.62, 5.547, 13.388], [4.233, 8.568, 6.939], [8.184, 8.416, 10.556], [8.921, 3.326, 9.845], [7.244, 10.468, 6.269], [8.555, 5.945, 5.5], [9.135, 7.288, 6.219], [4.771, 2.128, 12.851], [5.245, 2.303, 9.008], [8.223, 7.359, 7.578], [0.26, 7.228, 6.396], [1.817, 6.752, 6.432], [8.934, 8.699, 5.417], [9.56, 0.314, 11.458], [1.058, 0.965, 23.116], [4.939, 4.586, 19.396], [3.652, 2.716, 22.031], [9.985, 7.957, 19.238], [8.901, 6.216, 22.008], [4.503, 4.436, 17.453], [2.536, 4.464, 21.736], [6.343, 6.126, 19.664], [7.781, 4.466, 21.723], [6.327, 3.235, 16.762], [5.023, 2.72, 23.505], [7.465, 9.71, 23.541], [6.317, 0.964, 23.127], [9.015, 9.714, 19.902], [3.653, 6.217, 22.028], [1.097, 10.118, 17.002], [8.899, 9.715, 22.007], [2.21, 2.713, 23.552], [5.015, 1.734, 17.562], [1.141, 6.625, 19.307], [2.829, 5.689, 15.454], [6.318, 4.465, 23.125], [10.268, 2.715, 23.483], [1.062, 4.463, 23.118], [2.487, 0.748, 18.234], [9.608, 6.637, 17.496], [7.791, 1.715, 17.043], [5.062, 0.972, 21.546], [5.063, 7.966, 21.544], [7.466, 6.216, 23.539], [2.208, 6.216, 23.545], [3.864, 9.513, 19.923], [7.782, 7.965, 21.72], [10.31, 0.969, 21.526], [6.336, -0.251, 19.133], [6.661, 3.701, 18.803], [10.31, 7.969, 21.528], [7.581, 3.515, 14.827], [4.627, 7.76, 18.119], [6.319, 7.963, 23.123], [7.923, 5.405, 18.513], [7.466, 2.717, 23.541], [1.062, 7.966, 23.116], [3.653, 6.186, 19.943], [3.651, 9.719, 22.028], [5.022, 9.719, 23.5], [5.38, 10.248, 11.461], [2.207, 9.716, 23.549], [2.755, 7.89, 19.072], [1.216, 2.83, 19.828], [4.554, 0.888, 19.212], [9.041, 10.218, 14.512], [10.269, 6.217, 23.482], [5.022, 6.217, 23.504], [7.723, 7.929, 18.442], [5.924, 8.135, 19.481], [8.342, 7.508, 15.096], [1.261, 6.198, 16.489], [10.151, 0.907, 18.186], [0.438, 4.61, 19.399], [8.899, 2.716, 22.008], [0.857, 0.931, 19.676], [2.534, 0.968, 21.733], [10.31, 4.464, 21.53], [6.984, 5.27, 16.758], [2.537, 7.969, 21.735], [5.06, 4.47, 21.545], [9.775, 9.156, 17.29], [10.266, 9.721, 23.482], [7.781, 0.965, 21.73], [9.282, 3.941, 18.719], [8.097, -0.031, 18.069], [7.359, 9.424, 16.458], [3.242, 5.739, 11.761], [3.698, 0.619, 14.744], [8.679, 1.651, 11.728], [9.267, 1.934, 15.243], [1.889, 8.066, 17.206], [4.005, 8.599, 15.544], [4.032, 2.736, 19.914], [4.865, 2.878, 15.297], [1.348, 4.5, 17.544], [9.184, 6.217, 20.0], [2.866, 2.797, 16.712], [4.986, 6.509, 15.773], [0.022, 9.471, 13.786], [1.165, 9.323, 19.331], [7.269, 9.74, 14.69], [5.006, 1.404, 11.349], [0.239, 0.146, 12.511], [6.244, 8.805, 13.581], [8.498, 7.945, 16.757]]}, "run_times": ["melt and quench of 2 cells with the learned potential PET-MAD, 64 runs (164 atoms): 2,289 to 4,539 s each on 4 vCPUs (AMD EPYC, Intel Xeon).", "r²SCAN relaxation, 128 runs (164 atoms): 127 to 995 s each on 16 vCPUs (AMD EPYC, Intel Xeon).", "HSE06 single point, 4 runs (164 atoms): 463 to 758 s each on 16 vCPUs (AMD EPYC)."]}